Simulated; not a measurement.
{"formula": "CdZnSe2", "space_group": "I-42d", "property": "point defect", "of": {"defect": "Se on Cd's site"}, "method": {"name": "r²SCAN+rVV10 supercell at one k-point, searched from several starting structures in PBEsol, corrected for its size, and set against HSE06's band edges", "program": "VASP 6.6.1, with our DFT code for the band edges and the permittivity, and pydefect 0.10.1 for the correction", "known_error": "This sort of defect wasn't checked systematically, but donors' levels deeper than 0.1 eV were 0.4 eV from measured ones on average, and anion vacancies' 0.6 eV; formation energies were 0.5 eV off for Schottky and Frenkel pairs, nearly all in halides, and a like calculation of neutral oxygen vacancies was 0.8 eV off."}, "notes": ["Charges from +4 to −2 were calculated, in a supercell of 48 atoms whose images lie 11.0 Å apart. There, at one mean-value k-point, away from Γ, VASP relaxed 24 defect structures with PBEsol, and then, with r²SCAN+rVV10, the best at each charge that the defect held. A relaxation stops, often at its first step in the second functional, once it is predicted to gain under 4 meV more in the first or 8 meV in the second, and that gain is counted. One that runs out of steps may have up to 50 meV left. The size correction (after Kumagai and Oba) uses a static permittivity of 9.7.", "The remaining notes are on the crystal's structure and ground state.", "The gap in r²SCAN+rVV10 is typically 20 to 30% too narrow, by our tests."], "caution": "Some of these results are doubtful; see the notes after them.", "values": {"host_band_gap_eV": 1.9, "stable_charges": [2, 1, 0, -1, -2], "transition_levels": [{"charges": "+2/+1", "above_valence_band_eV": 0.06, "below_conduction_band_eV": 1.84}, {"charges": "+1/0", "above_valence_band_eV": 0.48, "below_conduction_band_eV": 1.42}, {"charges": "0/-1", "above_valence_band_eV": 1.65, "below_conduction_band_eV": 0.25}, {"charges": "-1/-2", "above_valence_band_eV": 1.72, "below_conduction_band_eV": 0.18}], "formation_energy_with_fermi_level_at_valence_band_top_eV": {"+2": 0.96, "+1": 1.02, "0": 1.5, "-1": 3.14, "-2": 4.86}, "formation_energy_with_fermi_level_in_mid_gap_eV": 1.5, "growth_for_these_energies": {"favours_the_defect": "most", "chemical_potentials_from_elements_at_0_K_eV": {"Se": 0.0, "Cd": -1.45}, "in_equilibrium_with": ["elemental Se", "solid CdSe from the Materials Project"]}, "opposite_growth": {"chemical_potentials_from_elements_at_0_K_eV": {"Se": -1.45, "Cd": 0.0}, "in_equilibrium_with": ["elemental Cd", "solid CdSe from the Materials Project"], "adds_to_formation_energy_eV": 2.91}, "unpaired_electrons": {"+2": 0, "+1": 1, "0": 0, "-1": 1, "-2": 0}, "capture_of_a_carrier": {"charge_before": 1, "captures": "electron", "zero_phonon_line_eV": 1.42, "relaxation_energy_eV": 0.5, "mean_phonon_energy_meV": 19, "huang_rhys_factor": 25.9, "classical_barrier_to_nonradiative_capture_eV": 0.42, "emission_peak_if_radiative_eV": 0.92, "emission_width_at_300_K_eV": 0.39}}, "structure": {"cell": {"a": 5.895, "c": 11.604}, "sites": [["Cd", "4a", 0, 0, 0], ["Zn", "4b", 0, 0, 0.5], ["Se", "8d", 0.278, 0.25, 0.125]], "relaxed_in": "r²SCAN+rVV10", "starting_structure": "a calculated one from the Alexandria database"}, "ground_state": {"method": "r²SCAN+rVV10", "program": "our DFT code", "energy_above_hull_meV_per_atom": 4, "magnetic_order": "none"}, "notes_on_the_results": {"notes": ["Aligned by the mean electrostatic potential, HSE06's valence-band top lies 0.30 eV below r²SCAN+rVV10's, and its conduction-band bottom 0.25 eV above r²SCAN+rVV10's, whose gap is 1.35 eV with the supercell's settings. Unless it is said below, a deep level stays put while those edges move, so its depth changes by that edge's shift.", "At a charge of +2, it has 4 Se at 2.58 to 2.65 Å, where Cd had 4 Se at 2.64 Å. At a charge of +1, with one unpaired electron and 80% of the atoms' spin on two Se, it has 3 Se at 2.51 to 2.64 Å, where Cd had 4 Se at 2.64 Å (of which 1 Se is now 3.08 Å away), and lies 0.5 Å off the site. At a charge of 0, it has 3 Se at 2.51 to 2.63 Å, where Cd had 4 Se at 2.64 Å (of which 1 Se is now 3.40 Å away), and lies 0.9 Å off the site. At a charge of −1, with one unpaired electron and 59% of the atoms' spin on one Se, it has 3 Se at 2.53 to 3.00 Å and 1 Cd at 3.01 Å, where Cd had 4 Se at 2.64 Å (of which 1 Se is now 3.40 Å away), and lies 1.2 Å off the site. At a charge of −2, it has 2 Se at 2.49 to 2.89 Å, 1 Zn at 2.51 Å and 1 Cd at 2.77 Å, where Cd had 4 Se at 2.64 Å (of which 2 Se are now 3.45 to 3.53 Å away), and lies 1.6 Å off the site, and one Se atom has moved 1.1 Å away from the defect's site.", "These energies put the crystal 4 meV per atom above its competing phases of other formulas, which is within the functional's error, so it is taken as level with them, which narrows the chemical potentials' range or fixes them.", "At a charge of +1 the defect can capture an electron from the conduction-band bottom, which frees 1.42 eV. The atoms then move, by 4.4 amu^½ Å in mass-weighted distance, and give 0.50 eV to phonons, so the emission peaks at 0.92 eV. Of that relaxation, 0.09 eV is the correction for the cell's size, mostly for the ions' polarisation beyond it. The motion and its forces are only those within the cell. By the forces that set off that motion, the phonons' mean energy is 19 meV, and so the Huang–Rhys factor is 26. That makes the band 0.23 eV wide at half its height in the cold, and 0.39 eV at 300 K. The two states' parabolas cross 0.42 eV up, which is the classical barrier to capture without light. Any error in HSE06's gap passes into these energies. Stiff modes rule the phonons' mean energy, so the Huang–Rhys factor is a lower bound. In our tests in GaN, this method's emission peaks were 0.15 to 0.9 eV too low.", "That near the valence-band top, and at so high a charge, (+2/+1) may not lie in the gap at all, given the error of the correction for the cell's size. That near the conduction-band bottom, and at so high a charge, (−1/−2) may not lie in the gap at all, given the error of the correction for the cell's size.", "The level (+2/+1) lies inside r²SCAN's own valence band, and would leave the gap if it moved with that edge to HSE06's. The level (−1/−2) lies inside r²SCAN's own conduction band, and would leave the gap if it moved with that edge to HSE06's. The charge −1 is stable by only 0.04 eV, which is within this method's error, so it may not be stable at all. Only the nearest neighbours are listed, so longer bonds may be left out."]}, "run_times": {"this_property": ["Our DFT code, r²SCAN single point, 2 runs (8 atoms): 6 s (75 k-points) and 8 s (200 k-points) on 4 vCPUs (AMD EPYC).", "Our DFT code, r²SCAN single point with band energies, 3 runs (8 atoms): from 6 s (75 k-points, bands at 3 k-points) to 10 s (5×5×5 k-mesh, bands at 4 k-points) on 4 vCPUs (AMD EPYC), summing to 26 s.", "Our DFT code, HSE06 single point (8 atoms, 75 k-points): 26 s on 16 vCPUs (AMD EPYC).", "Our DFT code, r²SCAN DFPT Γ-point phonons, permittivity and Born charges with their ground state (8 atoms, 147 k-points, further k-points of its own for the field's response): 54 s on 16 vCPUs (AMD EPYC).", "pydefect, finite-size charge corrections, 24 runs: 2 s each on 4 vCPUs (AMD EPYC), summing to 48 s.", "Its runs, timed or not, include those on the perfect crystal, and any on an element, but not those behind its hull of competing phases."]}}